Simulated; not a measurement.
{"formula": "Li2CO3", "space_group": "C2/c", "property": "relaxed structure and ground state", "method": {"name": "PBE", "program": "VASP 6.6.1", "in_general": "The crystal is relaxed with density functional theory in VASP, a plane-wave PAW code, using PBE, a GGA functional, with spin. DFT starts from a learned potential's guess (PET-MAD or PET-OMat) where that lies near the starting structure, and from the starting structure too where the guess goes far. A few collinear magnetic orders are tried wherever a moment survives, and the relaxation keeps the starting symmetry unless such an order lowers it. All this is at 0 K, for perfectly ordered crystals, without zero-point energy, spin–orbit coupling, a Hubbard U or long-range dispersion forces. VASP gives the energies, forces and stresses, and our own optimiser moves the atoms and the cell, with the stress corrected for the finite cutoff."}, "values": {"volume_Å3_per_atom": 10.12, "density_g_per_cm3": 2.02, "formation_energy_eV_per_atom": -1.911, "band_gap_eV": 5.12, "least_direct_gap_eV": 5.26, "magnetic_order": "none"}, "structure": {"cell": {"a": 8.364, "b": 5.013, "c": 6.344, "beta": 114.06}, "sites": [["Li", "8f", 0.1989, 0.0502, 0.3397], ["C", "4e", 0, 0.5649, 0.25], ["O", "4e", 0, 0.8207, 0.25], ["O", "8f", 0.1474, 0.4346, 0.3151]], "relaxed_in": "PBE", "starting_structure": "a measured one from the Crystallography Open Database", "before_relaxation": {"space_group": "C2/c", "cell": {"a": 8.353, "b": 4.974, "c": 6.189, "beta": 114.68}, "sites": [["Li", "8f", 0.1955, 0.0557, 0.3312], ["C", "4e", 0, 0.5676, 0.25], ["O", "4e", 0, 0.8231, 0.25], ["O", "8f", 0.1468, 0.4366, 0.3136]]}}, "measured": ["Measured at an unlisted temperature: a = 8.353 Å, b = 4.974 Å, c = 6.189 Å and β = 114.68° (Idemoto et al., Journal of Physics and Chemistry of Solids, 1998; COD 9009642). The relaxed volume is 4.0% larger. In the measured cell, the relaxed fractional coordinates put every atom within 0.06 Å of its measured place."], "notes_on_the_results": {"notes": ["Relaxed Li₂CO₃: space group C2/c, 12 atoms in the primitive cell, 10.12 Å³ per atom, 2.02 g/cm³", "Neighbours: Li has 4 O at 1.91 to 2.04 Å [LiO₄ tetrahedron, angles 94 to 116°]. C has 3 O (1 at 1.28 and 2 at 1.30 Å). O1 has 1 C at 1.28 Å and 2 Li at 1.91 Å. O2 has 1 C at 1.30 Å and 3 Li (1 at 1.97, 1 at 2.00 and 1 at 2.04 Å). The shortest Li–Li distance is 2.73 Å.", "Formation energy: −1.911 eV per atom, from bcc Li (space group Im-3m), graphite (space group P6_3/mmc) and O₂ molecules.", "Magnetism: no moments survive from a start with parallel spins.", "Band gap (PBE): 5.12 eV, indirect, from a point near k = (0, 0.71, 0) to a point near k = (0.33, 0, −0.12). The least direct gap is 5.26 eV, at a point near k = (0.4, 0, −0.2). Here k is in the reciprocal axes of the conventional cell."]}, "run_times": {"this_calculation": ["VASP, PBE single point, 2 runs (12 atoms): 26 s (45 k-points, spin-polarised, light settings) and 52 s (180 k-points) on 16 vCPUs (AMD EPYC).", "The learned potential PET-OMat, finite-difference Hessian to precondition DFT's relaxation (12 atoms): 11 s on 4 vCPUs (Intel Xeon).", "VASP, PBE relaxation (12 atoms, 45 k-points, 5 steps): 60 s on 16 vCPUs (AMD EPYC).", "VASP, PBE single point with band energies (12 atoms, 72 k-points, bands at 185 k-points): 68 s on 16 vCPUs (Intel Xeon).", "Together these used 56 vCPU-minutes."]}}